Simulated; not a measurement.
{"formula": "Tb2Tl", "space_group": "Pmmn", "property": "optical response and colour of a metal", "method": {"name": "r²SCAN", "program": "our DFT code", "known_error": "In our tests on 21 metals, its reflectance near 633 nm missed the measured one by 4 percentage points in the median, but by 19 to 28 in copper, TiN and AuAl₂, and in an earlier test by 38 in VN."}, "notes": ["The spectrum is that of independent particles, without local fields or spin–orbit coupling. The free electrons' damping isn't calculated, but taken as 0.1 eV. The transitions between bands are smeared by 0.1 eV, and their lifetimes, which would smooth peaks and dips, are left out.", "A reflectance is a flat surface's at normal incidence, and the colour is that of its mirror reflection in daylight. They and ε are means over polarisations. The film is free-standing and has that mean ε, and the sunlight is AM1.5G. The sphere is far smaller than the wavelength, and a value for a range is a mean over photon energy. The dip is the lowest clear local minimum from 390 to 750 nm, and its place is only rough.", "These are the figures of the magnetic order that is given, and can change much with that order. The plasma energy and colour can be far off if the moments are false. The 4f electrons of Tb are held in the core, so every transition from or to them is missing.", "The lowest plasmon is taken as the first energy at which ε₁ rises through zero with an ε₂ under 2, or under 5 if that zero is sharp. The strongest peak of energy loss can lie far higher. Over 8 eV ε₁ often grazes zero, so the plasmon can be many eV wide, and another zero could have counted. Its energy hasn't been tested against measurement.", "The remaining notes are on the crystal's structure and ground state.", "Tb is calculated as trivalent, with its 4f electrons held in the core, so their moment and levels are left out. Its PAW file is pslibrary's, regenerated with an added f projector that was set by agreement with VASP.", "The ground state's values with spin–orbit coupling are our DFT code's without it, plus the changes that VASP finds in r²SCAN, since our DFT code can't add it with our PAW files that hold 4f electrons in the core."], "caution": "The crystal's structure or ground state is in some doubt; see the notes after the results.", "structure": {"origin_choice": 2, "cell": {"a": 5.42, "b": 6.728, "c": 9.284}, "sites": [["Tb", "2a", 0.25, 0.25, 0.0774], ["Tb", "2b", 0.25, 0.75, 0.4073], ["Tb", "4e", 0.25, 0.5132, 0.7415], ["Tl", "2a", 0.25, 0.25, 0.416], ["Tl", "2b", 0.25, 0.75, 0.078]], "relaxed_in": "r²SCAN", "starting_structure": "a measured one from the Crystallography Open Database"}, "values": {"unscreened_plasma_energy_of_free_electrons_eV": 2.01, "least_unscreened_plasma_energy_over_polarisations_eV": 1.94, "polarisation_of_plasmon_and_onset": "none, as they are those of the mean ε", "lowest_plasmon_eV": 11.96, "interband_onset_eV": null, "reflectance_percent": {"450 nm": 45, "550 nm": 48, "633 nm": 51, "650 nm": 52}, "permittivity_at_633_nm": {"ε1": 0.56, "ε2": 17}, "dip_in_reflectance": {"wavelength_nm": 410, "reflectance_percent": 40}, "interband_ε2": {"0.5 eV": 41, "0.75 eV": 35, "1 eV": 29, "1.25 eV": 27, "1.5 eV": 26, "2 eV": 17, "3 eV": 11, "5 eV": 7.0}, "colour_CIELAB": {"L*": 75, "a*": 0, "b*": 4, "C*": 4}, "sunlight_absorbed_by_an_opaque_piece_percent": 47, "daylight_through_a_10_nm_film_percent": 28, "width_of_hyperbolic_range_eV": 0.0, "absorption_of_a_small_sphere_in_water_um2_per_um3": {"400 to 700 nm": 17, "700 to 1350 nm": 4.9}, "mean_interband_ε2_from_800_to_2500_nm": 31}, "ground_state": {"method": "r²SCAN", "program": "our DFT code", "energy_above_hull_meV_per_atom": 15, "magnetic_order_without_4f_moments": "ferromagnetic", "kind_of_order_is_decided_in_this_method": false}, "notes_on_the_results": {"notes": ["The free electrons' plasma energy is 2.01 eV (2.1 along a, 1.9 along b and 2.0 along c). The mean ε₁ first rises through zero at 0.33 eV, but with an ε₂ of 60 that is too damped to count as a plasmon. The lowest zero that is sharp, or has little loss, is the plasmon at 11.96 eV.", "Up to 8 eV, the mean ε₂ of the transitions between bands has a local peak of 5.7 at 6.2 eV. It is already over 1 at 0.3 eV, the lowest energy that is looked at, so no onset is given. A clear window, in which it stays under 1 just above the plasmon, is looked for only where the plasmon lies under 5 eV.", "At 633 nm, by axis, ε is 1.6 + 19i along a, −1.6 + 14i along b and 1.7 + 19i along c.", "The absorption of a small sphere of it in water has no strong, clear peak between 0.5 and 5 eV, but rises to 75 μm² per μm³ by 5 eV. The sphere's plasmon needs ε₁ near −3.5 and a small ε₂.", "From 0.87 eV to 2.29 eV, ε₁ is negative for one polarisation and positive for another, and that is the widest of several such stretches. But to count as hyperbolic it has to be larger in size than ε₂ in both, and no such range is 0.05 eV wide. Within that stretch it comes nearest at 1.61 eV, where ε is 4.3 + 26i along a, −3.6 + 21i along b and 4.0 + 27i along c.", "The remaining notes are on the crystal's structure and ground state.", "The crystal's relaxation began in space group P6_3/mmc with 6 atoms in the primitive cell, and didn't keep that symmetry.", "The magnetic order is undecided, since the lowest states are too close to rank with confidence. DFT often gives a metal weak moments, outside its 4f shells, that the real one lacks, so this one's may not be real.", "Its lanthanide's own metal may have a lower magnetic order or stacking than we have counted, which could raise the energy above the hull slightly."]}, "run_times": {"this_property": ["Our DFT code, r²SCAN single point with independent-particle optics (12 atoms, 280 k-points, 132 empty bands, spin-polarised): 32 min on 16 vCPUs (AMD EPYC)."]}}